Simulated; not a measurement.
{"formula": "RbK2AgBr4", "space_group": "Cmcm", "property": "spin–orbit splittings at the band edges", "method": {"name": "r²SCAN with spin–orbit coupling", "program": "dft", "known_error": "In our tests on 11 semiconductors with no atom heavier than tellurium, r²SCAN's split-off energies were typically 5% under the measured ones (in Carrier and Wei, arXiv:cond-mat/0403409), while its gaps are usually too narrow, and its spin splittings have had only one test against measurement (Sakano et al., arXiv:1205.3005)."}, "notes": ["The bands, and so the gap, were made self-consistent with spin–orbit coupling, with no atom moved.", "The crystal has an inversion, which with time reversal keeps every level twofold, so no band's spins are split.", "The remaining notes are on the crystal's structure and ground state.", "r²SCAN+rVV10 puts Cu's and Ag's filled d levels too high, so such a compound's gap is typically 1 to 2 eV too narrow, and can close."], "values": {"r²SCAN_gap_without_the_coupling_eV": 3.47, "r²SCAN_gap_with_the_coupling_eV": 3.41, "valence_top_at": "Γ", "conduction_bottom_at": "Γ", "valence_spin_splitting_meV": 0, "valence_spin_splitting_coefficient_α_eV_Å": 0, "conduction_spin_splitting_meV": 0, "conduction_spin_splitting_coefficient_α_eV_Å": 0}, "structure": {"cell": {"a": 4.565, "b": 15.24, "c": 15.799}, "sites": [["Rb", "4c", 0, 0.1168, 0.25], ["K", "8f", 0, 0.3682, 0.0554], ["Ag", "4c", 0, 0.8486, 0.25], ["Br", "4a", 0, 0, 0], ["Br", "4c", 0, 0.445, 0.25], ["Br", "8f", 0, 0.2696, 0.6236]], "relaxed_in": "r²SCAN+rVV10", "starting_structure": "a calculated one from the Alexandria database"}, "ground_state": {"method": "r²SCAN+rVV10", "program": "dft", "energy_above_hull_meV_per_atom": 25, "magnetic_order": "none"}, "notes_on_the_results": {"notes": ["Without the coupling, neither edge is a threefold level that lies clear of the other bands, so no split-off energy is given."]}, "run_times": {"this_property": ["r²SCAN single point, 2 runs (16 atoms): 9 s (24 k-points) and 15 s (80 k-points) on 4 vCPUs (AMD EPYC).", "r²SCAN single point with band energies (16 atoms, 24 k-points, bands at 28 k-points): 14 s on 16 vCPUs (Intel Xeon).", "r²SCAN single point with band energies (16 atoms, 24 k-points, bands at 4 k-points): 9 s on 4 vCPUs (AMD EPYC).", "r²SCAN+SOC single point with band energies (16 atoms, 24 k-points, with a search for the band edges over many further k-points): 23 s on 16 vCPUs (Intel Xeon).", "Together these used 12 vCPU-minutes."]}}